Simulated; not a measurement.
{"formula": "OsP2", "space_group": "Pnnm", "property": "lattice thermal conductivity", "of": {"temperature_K": 600}, "method": {"name": "the phonons' Boltzmann equation with three-phonon, four-phonon and isotope scattering, and wave-like tunnelling between branches, on forces from r²SCAN", "program": "The DFT code, phono3py 4.13 and FourPhonon 1.3, with our own scripts for the force constants", "known_error": "In our test of r²SCAN near 300 K on 44 crystals that are bonded in three dimensions, it lay typically 13% above single crystals' measured values and 50% above polycrystals', and one in ten was off by a factor of 2."}, "notes": ["The conductivity is a mean over directions, for the perfect lattice as it is at 0 K, whether or not that survives to this temperature.", "The force constants were fitted to the forces in 156 randomly displaced supercells, with Born charges found by perturbation theory with r²SCAN.", "The strongest bonds set the cubic forces' share, which says little of a loosely held atom.", "The carriers' medians are weighted by the heat that each mode carries, and that of the free path needn't be the product of the other two. These medians follow whichever modes still carry the heat, so more scattering can raise them.", "Branches are counted from the lowest at each wavevector.", "The phonons' mesh has 2,079 wavevectors, and a listed mode's share of the heat is that of all its equivalent wavevectors together. The modes nearest Γ also stand for the longer waves that the mesh misses, so their shares, and those of the lowest frequencies, depend on the mesh.", "Tunnelling between branches is in the conductivity, and is left out of the shares of the heat and of the medians.", "The grains' walls are taken to scatter every phonon. The values by axis within one grain include tunnelling.", "Wavevectors q are in the reciprocal axes of the conventional cell.", "The values leave out spin–orbit coupling."], "values": {"conductivity_W_per_m_K": 18, "conductivity_by_axis_W_per_m_K": {"a": 18, "b": 18, "c": 18}, "isotopically_pure_conductivity_W_per_m_K": 18, "conductivity_in_100_nm_grains_W_per_m_K": 10, "conductivity_by_axis_within_one_100_nm_grain_W_per_m_K": {"a": 9.7, "b": 10, "c": 11}, "frequency_below_which_heat_is_carried_in_100_nm_grains_cm-1": {"50%": 118, "90%": 325}, "percent_of_heat_by_the_lowest_three_branches_in_100_nm_grains": 69, "lattice_thermal_diffusivity_mm2_per_s": 6.8, "isochoric_heat_capacity_MJ_per_m3_K": 2.66, "heat_carriers": {"median_free_path_nm": 72, "median_speed_km_per_s": 3.7, "median_lifetime_ps": 18, "percent_of_heat_capacity_that_carries_half_the_heat": 1.2}, "frequency_below_which_heat_is_carried_cm-1": {"50%": 88, "90%": 198}, "percent_of_heat_by_frequency_cm-1": {"0 to 50": 22, "50 to 100": 36, "100 to 150": 23, "150 to 200": 9, "200 to 250": 1, "250 to 300": 2, "300 to 350": 3, "over 350": 4}, "percent_of_heat_by_branch": {"1": 33, "2": 23, "3": 25, "4": 4, "5": 4, "6": 2, "7 to 18": 9}, "modes_that_carry_the_most_heat": [{"branch": 3, "at": "q = (0, 1/9, 1/21)", "equivalent_wavevectors": 4, "frequency_cm-1": 54, "speed_km_per_s": 6.6, "lifetime_ps": 65, "percent_of_heat": 2.3}, {"branch": 1, "at": "q = (0, 0, 1/21)", "equivalent_wavevectors": 2, "frequency_cm-1": 19, "speed_km_per_s": 3.4, "lifetime_ps": 480, "percent_of_heat": 2.3}, {"branch": 3, "at": "q = (1/11, 0, 0)", "equivalent_wavevectors": 2, "frequency_cm-1": 41, "speed_km_per_s": 6.7, "lifetime_ps": 100, "percent_of_heat": 2.2}, {"branch": 1, "at": "q = (0, 1/9, 0)", "equivalent_wavevectors": 2, "frequency_cm-1": 22, "speed_km_per_s": 3.6, "lifetime_ps": 260, "percent_of_heat": 1.7}, {"branch": 1, "at": "q = (1/11, 1/9, 1/21)", "equivalent_wavevectors": 8, "frequency_cm-1": 39, "speed_km_per_s": 3.8, "lifetime_ps": 79, "percent_of_heat": 1.6}, {"branch": 3, "at": "q = (0, 1/9, 0)", "equivalent_wavevectors": 2, "frequency_cm-1": 48, "speed_km_per_s": 7.3, "lifetime_ps": 56, "percent_of_heat": 1.5}, {"branch": 3, "at": "q = (1/11, 1/9, 1/21)", "equivalent_wavevectors": 8, "frequency_cm-1": 70, "speed_km_per_s": 6.5, "lifetime_ps": 22, "percent_of_heat": 1.4}, {"branch": 2, "at": "q = (1/11, 1/9, 0)", "equivalent_wavevectors": 4, "frequency_cm-1": 38, "speed_km_per_s": 4.3, "lifetime_ps": 86, "percent_of_heat": 1.3}], "heat_capacity_weighted_anharmonic_linewidth_percent_of_frequency": 1.1, "cubic_forces_at_classical_thermal_displacements_percent_of_harmonic": 15, "four_phonon_percent_of_heat_carrying_phonons_scattering": 3, "tunnelling_percent_of_conductivity": 1}, "structure": {"cell": {"a": 5.101, "b": 5.909, "c": 2.943}, "sites": [["Os", "2a", 0, 0, 0], ["P", "4g", 0.1633, 0.3729, 0]], "relaxed_in": "r²SCAN", "starting_structure": "a measured one from the Crystallography Open Database"}, "ground_state": {"method": "r²SCAN", "program": "dft", "energy_above_hull_meV_per_atom": 0, "magnetic_order": "none"}, "notes_on_the_results": {"notes": ["The conductivity would be 3% higher without four-phonon scattering, and 1% lower in the relaxation-time approximation.", "Our own correction for the longest sound waves, which phono3py's mesh samples poorly, gives 10% of the conductivity.", "By the fitted force constants, the lowest optical mode at Γ is 156 cm⁻¹, moving the atoms mostly along c, with 100% of its kinetic energy on Os; and the lowest mode of the waves that double the cell, at q = (0, 1/2, 0), is 100 cm⁻¹, moving the atoms mostly along c, with 81% of its kinetic energy on Os and 19% on P. A mode can be low because its atoms are heavy, so these shares needn't show which atom is held most loosely.", "A separate calculation of its harmonic spectrum, by frozen waves, found no imaginary mode at its own wavevectors.", "The remaining notes are on the crystal's structure and ground state.", "At its size, the gap in r²SCAN is typically 20 to 40% too narrow, by our tests, and can be under half the real one."]}, "run_times": {"this_property": ["Drawing of randomly displaced supercells: 1 s on 4 vCPUs (Intel Xeon).", "r²SCAN single point, 8 runs (30 atoms): from 8 s (24 k-points) to 12 s (40 k-points) on 16 vCPUs (AMD EPYC), summing to 75 s.", "r²SCAN single point, 152 runs: from 7 s (18 atoms, 24 k-points) to 27 s (30 atoms, 18 k-points) on 4 vCPUs (AMD EPYC), summing to 34 min.", "r²SCAN DFPT permittivity and Born charges with their ground state (6 atoms, 270 k-points, further k-points of its own for the field's response): 14 s on 16 vCPUs (Intel Xeon).", "phono3py and FourPhonon, phonon Boltzmann transport with three-phonon scattering and randomly sampled four-phonon processes, after a fit of force constants to given forces (6 atoms, 2,079 three-phonon q-points): 4.5 min on 16 vCPUs (AMD EPYC).", "Together these used 3.9 vCPU-hours."]}}